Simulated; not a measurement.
{"material": "amorphous Ge₃₁Ti₃₁Si₁₉Te₁₉ oxide", "family": "optical oxide films and glasses", "design": {"base": "Ge", "second": "Te", "second_percent": 19, "third": "Si", "third_percent": 19, "fourth": "Ti", "fourth_percent": 31}, "nominal_atomic_percent": {"Ge": 10.33, "O": 66.67, "Si": 6.33, "Te": 6.33, "Ti": 10.33}, "method": "One cell of this glass, which learned potentials quenched from the melt and DFT then relaxed. One cell's values scatter about the glass's. Springs kept the hot anions from pairing. So fast a quench leaves more disorder than a real glass has, and the composition may really crystallise or unmix. VASP then calculated the cells in r²SCAN+rVV10 at one k-point, without spin. A cell counts as relaxed if no force is over 0.15 eV/Å. A learned potential proposes how the ions follow a strain or a field, and directions in which it slides are pinned. That can leave one cell's modulus a fifth too high. The moduli are Voigt's averages, an upper bound. Neighbours are counted within 1.32 times the cation's usual distance to its three nearest anions, and their means are over the cations. The mean bond length averages each kind of bond's median. The formation energy is from the elements' crystals and molecules, whose runs had their own cutoff and k-meshes, with no correction. The electrons' responses are plain r²SCAN's. The spectrum is of independent electrons on a finer mesh, with the empty bands raised by HSE06's shift. Tauc's line is fitted where α is 30,000 to 200,000 per cm, and no gap is given where it ends well below the cells' lowest transitions. The index is at 633 nm, from ε∞ in a finite field, with that spectrum's dispersion.", "check_against_measurements": {"summary": "Against measurements on dense films and bulk glasses of oxides and oxynitrides, this method's mean error, and its root-mean-square error in a change, were: density 1% low and 5% (45 cases); Young's modulus 18% low and 21% (29 cases); index 1% high and 3% (34 cases); dielectric constant κ 3% low and 37% (76 cases); Tauc gap 13% low and 23% (31 cases, and 1 with no value). Over amorphous materials of all sorts, they were 1% high and 2% for 50 bond lengths, and 1% high and 13% for 53 coordination numbers. No formation energy or thermal conductivity was compared.", "properties": {"density": {"bar": "met", "least_change_taken_as_resolved": "12%"}, "Young's modulus": {"bar": "missed, with an error in a change of 21% (23% among films), against a bar of 11% and 64% for predicting no change", "least_change_taken_as_resolved": "26%"}, "refractive index": {"bar": "missed, with an error in a change of 4.1% among films, against a bar of 3.5% and 19% for predicting no change", "least_change_taken_as_resolved": "7%"}, "dielectric constant κ": {"bar": "missed, with an error in a change of 37% (45% among films), against a bar of 15% and 90% for predicting no change", "least_change_taken_as_resolved": "57%"}, "Tauc gap": {"bar": "missed, with an error in a change of 23%, against a bar of 9% and 39% for predicting no change", "least_change_taken_as_resolved": "26%"}, "mean bond length": {"bar": "missed, with an error in a change of 2.7% among films, against a bar of 2% and 22% for predicting no change", "least_change_taken_as_resolved": "4%"}, "mean coordination number": {"bar": "missed, with an error in a change of 13% (15% among films), against a bar of 10% and 69% for predicting no change", "least_change_taken_as_resolved": "17%"}}}, "atoms_in_the_cell": {"Ge": 10, "O": 66, "Si": 6, "Te": 7, "Ti": 10}, "density_g_per_cm3": 3.996, "youngs_modulus_gpa": 67.618, "mean_coordination": 4.515, "mean_bond_length_angstrom": 1.819, "formation_energy_ev_per_atom": -2.265, "static_dielectric_constant": 11.836, "refractive_index": 1.936, "tauc_gap_ev": 3.981, "bulk_modulus_gpa": 46.385, "shear_modulus_gpa": 26.896, "electronic_dielectric_constant": 3.596, "hse06_gap_between_levels_at_gamma_ev": 3.729, "failures": [], "structure_from_the_learned_potential": {"cubic_cell_side_angstrom": 11.115, "positions_angstrom": {"Ge": [[2.064, 2.025, 7.221], [1.826, 6.666, 4.736], [10.904, 7.62, 2.27], [3.949, 9.768, 9.768], [5.791, 10.168, 3.98], [5.264, 1.653, 10.887], [11.06, 10.515, 1.345], [0.106, 2.787, 4.774], [9.538, 6.695, 9.548], [10.363, 4.867, 2.833]], "O": [[7.19, 10.194, 2.985], [7.94, 0.662, 5.759], [9.161, 7.977, 2.446], [6.115, 9.889, 5.701], [4.735, 0.165, 10.138], [8.075, 6.279, 8.63], [10.012, 7.838, 6.023], [10.874, 10.933, 10.528], [1.144, 8.898, 7.345], [0.266, 8.788, 1.04], [2.146, 9.771, 5.186], [5.252, 0.782, 4.08], [10.248, 8.006, 8.686], [0.015, 5.969, 1.7], [6.723, 3.383, 4.534], [4.254, 6.801, 2.361], [6.28, 7.633, 4.42], [10.956, 2.659, 10.37], [4.466, 3.231, 6.004], [3.831, 9.588, 8.035], [4.563, 8.418, 10.707], [10.45, 1.231, 4.797], [0.298, 10.33, 3.165], [4.234, 3.005, 3.375], [1.024, 6.21, 6.195], [2.323, 4.429, 10.056], [3.934, 2.717, 0.171], [3.409, 2.465, 8.295], [6.363, 3.721, 1.867], [8.53, 2.769, 0.648], [8.698, 4.754, 2.387], [1.438, 0.456, 7.881], [2.271, 10.001, 10.267], [6.481, 3.792, 7.347], [1.068, 7.798, 3.543], [1.394, 0.467, 1.153], [4.949, 5.551, 4.251], [4.643, 5.448, 10.96], [10.714, 5.445, 9.533], [3.247, 0.781, 6.239], [5.68, 6.192, 6.716], [1.737, 2.557, 5.454], [7.572, 5.097, 11.09], [10.402, 5.976, 4.214], [2.172, 5.111, 3.987], [8.03, 0.654, 10.572], [2.849, 4.636, 1.474], [7.928, 1.48, 3.131], [5.967, 2.584, 9.563], [8.028, 5.777, 5.582], [9.121, 7.321, 11.089], [3.394, 7.417, 4.922], [2.589, 0.734, 3.543], [8.501, 3.647, 9.103], [9.312, 1.153, 8.533], [7.855, 9.526, 0.583], [0.888, 3.226, 7.856], [6.74, 7.308, 1.238], [6.042, 1.132, 1.262], [0.076, 3.355, 3.098], [7.333, 10.203, 7.962], [4.584, 9.045, 3.44], [10.179, 3.804, 5.692], [9.545, 0.154, 1.798], [9.931, 10.113, 7.284], [5.756, 0.94, 7.184]], "Si": [[6.828, 11.004, 6.649], [8.205, 8.034, 1.102], [7.808, 4.085, 1.22], [10.665, 8.669, 7.251], [3.477, 4.279, 0.048], [4.715, 7.311, 3.932]], "Te": [[1.472, 0.641, 10.339], [10.151, 5.747, 6.129], [8.978, 0.197, 4.176], [6.96, 4.743, 9.24], [7.07, 7.308, 6.154], [2.161, 9.964, 3.338], [8.971, 10.476, 8.978]], "Ti": [[2.401, 10.161, 6.992], [3.604, 1.661, 4.658], [5.143, 2.487, 7.721], [0.679, 4.003, 9.449], [9.135, 2.244, 10.072], [6.225, 2.397, 3.159], [5.051, 7.041, 0.692], [3.651, 4.729, 3.083], [7.76, 0.139, 1.219], [5.794, 4.462, 5.682]]}}, "structure_relaxed_by_dft": {"cubic_cell_side_angstrom": 11.135, "positions_angstrom": {"Ge": [[2.071, 2.022, 7.232], [1.833, 6.704, 4.751], [10.913, 7.644, 2.287], [3.968, 9.786, 9.783], [5.799, 10.19, 4.01], [5.279, 1.654, 10.902], [11.075, 10.543, 1.336], [0.096, 2.797, 4.78], [9.555, 6.704, 9.576], [10.398, 4.884, 2.838]], "O": [[7.23, 10.233, 3.051], [7.949, 0.606, 5.749], [9.158, 7.99, 2.445], [6.066, 9.907, 5.744], [4.778, 0.153, 10.148], [8.093, 6.281, 8.648], [10.036, 7.86, 6.031], [10.905, 10.925, 10.524], [1.166, 8.933, 7.318], [0.256, 8.808, 1.05], [2.186, 9.822, 5.158], [5.262, 0.792, 4.097], [10.348, 7.954, 8.691], [0.018, 5.996, 1.698], [6.745, 3.39, 4.567], [4.253, 6.808, 2.371], [6.301, 7.659, 4.429], [10.944, 2.646, 10.378], [4.489, 3.253, 6.023], [3.848, 9.619, 8.043], [4.573, 8.42, 10.721], [10.429, 1.254, 4.799], [0.32, 10.381, 3.159], [4.26, 3.027, 3.402], [1.017, 6.23, 6.206], [2.303, 4.403, 10.096], [3.935, 2.707, 0.168], [3.423, 2.459, 8.313], [6.385, 3.731, 1.884], [8.501, 2.728, 0.632], [8.74, 4.731, 2.372], [1.458, 0.439, 7.881], [2.297, 10.036, 10.304], [6.481, 3.835, 7.375], [1.076, 7.836, 3.55], [1.383, 0.489, 1.125], [4.973, 5.571, 4.261], [4.637, 5.441, 10.993], [10.696, 5.419, 9.647], [3.272, 0.802, 6.249], [5.708, 6.225, 6.729], [1.732, 2.548, 5.46], [7.614, 5.089, 11.1], [10.409, 6.007, 4.215], [2.18, 5.141, 4.001], [8.023, 0.625, 10.567], [2.857, 4.616, 1.5], [7.944, 1.486, 3.142], [5.979, 2.602, 9.581], [8.049, 5.815, 5.576], [9.106, 7.4, 11.08], [3.414, 7.443, 4.942], [2.616, 0.744, 3.525], [8.486, 3.636, 9.098], [9.322, 1.113, 8.562], [7.792, 9.549, 0.63], [0.89, 3.215, 7.882], [6.737, 7.289, 1.233], [6.052, 1.145, 1.27], [0.103, 3.374, 3.101], [7.348, 10.215, 7.988], [4.605, 9.062, 3.427], [10.21, 3.844, 5.691], [9.545, 0.15, 1.779], [9.95, 10.107, 7.342], [5.801, 0.97, 7.201]], "Si": [[6.83, 11.01, 6.671], [8.189, 8.05, 1.109], [7.829, 4.073, 1.214], [10.707, 8.672, 7.269], [3.469, 4.269, 0.062], [4.731, 7.333, 3.939]], "Te": [[1.465, 0.633, 10.342], [10.173, 5.78, 6.126], [8.983, 0.184, 4.169], [6.975, 4.765, 9.263], [7.091, 7.329, 6.151], [2.171, 10.008, 3.318], [8.979, 10.462, 9.006]], "Ti": [[2.432, 10.184, 6.974], [3.616, 1.675, 4.653], [5.155, 2.507, 7.743], [0.656, 3.996, 9.474], [9.127, 2.237, 10.068], [6.251, 2.411, 3.181], [5.04, 7.041, 0.693], [3.663, 4.752, 3.103], [7.762, 0.149, 1.207], [5.817, 4.482, 5.707]]}}, "run_times": ["melt and quench on the learned potential PET-MAD-S 1.6 (with VASP's single points, to correct its pressure), 6 runs (96 to 102 atoms): 12,506 to 14,632 s each on 4 vCPUs (AMD EPYC).", "r²SCAN+rVV10 relaxation in VASP, 6 runs (96 to 102 atoms): 1,491 to 5,481 s each on 16 vCPUs (AMD EPYC, Intel Xeon).", "r²SCAN response to a field in VASP, 4 runs (96 to 99 atoms): 1,585 to 4,109 s each on 16 vCPUs (AMD EPYC).", "r²SCAN response to a field in VASP (again, by damped steps, as the Born charges had missed their sum rule), 3 runs (96 to 99 atoms): 2,391 to 2,800 s each on 16 vCPUs (AMD EPYC).", "r²SCAN+rVV10 force constants in VASP, 4 runs (96 to 99 atoms): 1,259 to 1,741 s each on 16 vCPUs (AMD EPYC, Intel Xeon).", "r²SCAN+rVV10 elastic constants in VASP, 6 runs (96 to 102 atoms): 1,751 to 3,783 s each on 16 vCPUs (AMD EPYC).", "HSE06 levels in VASP, 4 runs (96 to 99 atoms): 239 to 346 s each on 16 vCPUs (AMD EPYC, Intel Xeon).", "r²SCAN optical spectrum in VASP, 4 runs (96 to 99 atoms): 642 to 2,001 s each on 16 vCPUs (AMD EPYC)."]}